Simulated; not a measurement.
{"formula": "K7BaY2B15O30", "space_group": "R32", "property": "point defect", "of": {"defect": "Zr on Y's site"}, "method": {"name": "r²SCAN supercell at one k-point, searched from several starting structures in PBEsol, corrected for its size, and set against HSE06's band edges", "program": "VASP 6.6.1, with our DFT code for the band edges and the permittivity, and pydefect 0.10.1 for the correction"}, "notes": ["Charges from +1 to −1 were calculated, in a supercell of 110 atoms whose images lie 13.0 Å apart. There, at one mean-value k-point, away from Γ, VASP relaxed twelve defect structures with PBEsol, and then, with r²SCAN, the best at each charge that the defect held. A relaxation stops, often at its first step in the second functional, once it is predicted to gain under 4 meV more in the first or 8 meV in the second, and that gain is counted. One that runs out of steps may have up to 50 meV left. The size correction (after Kumagai and Oba) uses a static permittivity of 6.3 to 7.7 by axis.", "Where Zr has a partly filled d or f shell, its levels are less sure, since r²SCAN misplaces such a shell.", "The remaining notes are on the crystal's structure and ground state.", "The gap in r²SCAN is typically 20 to 30% too narrow, by our tests."], "caution": "Some of these results are doubtful; see the notes after them.", "structure": {"cell": {"a": 13.005, "c": 15.849}, "sites": [["K", "3a", 0, 0, 0], ["K", "9d", 0.4888, 0, 0], ["K", "9e", 0.4656, 0, 0.5], ["Ba", "3b", 0, 0, 0.5], ["Y", "6c", 0, 0, 0.2685], ["B", "9d", 0.7484, 0, 0], ["B", "18f", 0.0795, 0.544, 0.2874], ["B", "18f", 0.1006, 0.8711, 0.1297], ["O", "18f", 0.005, 0.8167, 0.0756], ["O", "18f", 0.0082, 0.4746, 0.2203], ["O", "18f", 0.0364, 0.5974, 0.3406], ["O", "18f", 0.0367, 0.1455, 0.6314], ["O", "18f", 0.0639, 0.1671, 0.1955]], "relaxed_in": "r²SCAN", "starting_structure": "a measured one from the Crystallography Open Database"}, "values": {"host_band_gap_eV": 6.18, "stable_charges": [1, 0], "further_charges_may_be_stable": true, "transition_levels": [{"charges": "+1/0", "above_valence_band_eV": null, "below_conduction_band_eV": null}], "formation_energy_with_fermi_level_at_valence_band_top_eV": {"+1": -3.72, "0": null}, "formation_energy_with_fermi_level_in_mid_gap_eV": -0.63, "growth_for_these_energies": {"favours_the_defect": "most", "chemical_potentials_from_elements_at_0_K_eV": {"Zr": -2.74, "Y": -3.55}, "in_equilibrium_with": ["solid K₂B₄O₇ from the Materials Project", "solid YBO₃ from the Materials Project", "solid KBaY(BO₃)₂ from the Materials Project", "solid ZrB₂ from the Materials Project", "solid K₂Zr(BO₃)₂ from the Materials Project", "solid KBaB₅O₉ from the Materials Project"]}, "unpaired_electrons": {"+1": 0, "0": 1}}, "ground_state": {"method": "r²SCAN", "program": "our DFT code", "energy_above_hull_meV_per_atom": 4, "magnetic_order": "none"}, "notes_on_the_results": {"notes": ["Aligned by the mean electrostatic potential, HSE06's valence-band top lies 0.85 eV below r²SCAN's, and its conduction-band bottom 0.33 eV above r²SCAN's, whose gap is 5.00 eV with the supercell's settings. Unless it is said below, a deep level stays put while those edges move, so its depth changes by that edge's shift.", "It isn't known whether the defect can turn negative.", "At a charge of +1, it has 6 O at 2.07 to 2.18 Å, where Y had 6 O at 2.22 to 2.33 Å. At a charge of 0 the defect has the localised electron. 84% of its orbital is on one Zr. The Zr's 6 bonds to O, of 2.07 to 2.18 Å, lengthen by between 0.07 and 0.10 Å.", "These energies put the crystal 4 meV per atom above its competing phases of other formulas, which is within the functional's error, so it is taken as level with them, which narrows the chemical potentials' range or fixes them.", "The following capture's numbers are only for information, and aren't settled, since the energy of one of its two charges isn't. At a charge of 0 the defect can capture a hole from the valence-band top, which frees 4.62 eV. The atoms then move, by 2.5 amu^½ Å in mass-weighted distance, and give 1.20 eV to phonons, so the emission peaks at 3.42 eV. Of that relaxation, 0.47 eV is the correction for the cell's size, mostly for the ions' polarisation beyond it. The motion and its forces are only those within the cell. By the forces that set off that motion, the phonons' mean energy is 106 meV, and so the Huang–Rhys factor is 11. That makes the band 0.84 eV wide at half its height in the cold, and 0.85 eV at 300 K. The two states' parabolas cross 2.4 eV up, which is the classical barrier to capture without light. Any error in HSE06's gap passes into these energies.", "At a charge of 0 the electron settles deeply on Zr, whose empty d levels r²SCAN may put far too low, so that charge's energy and levels aren't settled.", "These numbers aren't settled, and are only for information. With the Fermi level at the valence-band top, the formation energy came out at 0.90 eV at a charge of 0. A localised carrier's energy is from an orbital of the distorted cell without it, and moves with its band edge from r²SCAN to HSE06. Counted from the valence-band top, the runs put the level (+1/0) at 4.62 eV.", "With the Fermi level at the valence-band top, the formation energy is 8.21 eV at a charge of −1. By these runs that charge is never stable, and in a larger cell the defect may not keep it.", "O₂ is taken as no richer than at 1000 K and 1 bar, and all else is at 0 K. With the Fermi level less than 3.72 eV above the valence-band top its energy is below zero, so it would form until it had pushed the Fermi level back.", "Only the nearest neighbours are listed, so longer bonds may be left out. HSE06 often makes so wide a gap too narrow, by a few tenths of an eV or, in the widest, by over 2 eV, so levels may lie further from one edge or both than is given, and one just inside the true gap may be missed. The edges' error also passes into the formation energies of charged states, and of those with a shallow or localised carrier."], "on_the_method": {"known_error": "Twenty donors' levels were 0.15 eV from measured ones on average, but the seven deeper than 0.1 eV were 0.4 off and the worst 1.4; formation energies were 0.5 eV off for Schottky and Frenkel pairs, nearly all in halides, and a like calculation of neutral oxygen vacancies was 0.8 eV off."}}, "run_times": {"this_property": ["Our DFT code, r²SCAN single point (55 atoms, 3×3×3 k-mesh): 13 s on 16 vCPUs (Intel Xeon).", "Our DFT code, HSE06 single point (55 atoms, 2×2×2 k-mesh): 1.7 min on 16 vCPUs (AMD EPYC).", "Our DFT code, r²SCAN single point with band energies (55 atoms, 32 k-points, bands at 4 k-points): 26 s on 16 vCPUs (Intel Xeon).", "Our DFT code, r²SCAN DFPT Γ-point phonons, permittivity and Born charges with their ground state (55 atoms, 3×3×3 k-mesh, further k-points of its own for the field's response): 8.7 min on 16 vCPUs (Intel Xeon).", "pydefect, finite-size charge corrections, 18 runs: 2 s each on 4 vCPUs, summing to 36 s.", "Its runs, timed or not, include those on the perfect crystal, and any on an element, but not those behind its hull of competing phases."]}}